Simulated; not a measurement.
{"formula": "BaSrAg2Zn2", "space_group": "P-3m1", "property": "plasma frequency and Fermi velocity", "method": {"name": "r²SCAN", "program": "The DFT code and BoltzTraP2 26.3.1", "known_error": "In our tests on 28 metals, its plasma frequencies missed the measured ones by 13% in the median and were mostly too high, most of all in the magnets Fe and FeSn, at 1.7 and 2.6 times the measured."}, "notes": ["BoltzTraP2 interpolated the bands from 429 irreducible k-points. The sums over the Fermi surface are at 300 K, without spin–orbit coupling. The plasma frequency is Drude's, unscreened. All electrons are taken to have one mean free path λ, which isn't calculated. Correlations that make electrons heavier are left out."], "structure": {"cell": {"a": 4.653, "c": 8.77}, "sites": [["Ba", "1a", 0, 0, 0], ["Sr", "1b", 0, 0, 0.5], ["Ag", "2d", "1/3", "2/3", 0.2682], ["Zn", "2d", "1/3", "2/3", 0.7321]], "relaxed_in": "r²SCAN", "starting_structure": "a calculated one from the Alexandria database"}, "values": {"plasma_frequency_eV": 4.47, "rms_fermi_velocity_1e5_m_per_s": 6.11, "resistivity_times_mean_free_path_1e-16_ohm_m2": 17.6, "lowest_plasma_frequency_eV": 2.89, "highest_plasma_frequency_eV": 5.08, "resistivity_times_mean_free_path_along_best_axis_1e-16_ohm_m2": 14.3, "resistivity_times_mean_free_path_along_worst_axis_1e-16_ohm_m2": 32.0}, "ground_state": {"method": "r²SCAN", "program": "dft", "energy_above_hull_meV_per_atom": 18, "magnetic_order": "none"}, "notes_on_the_results": {"notes": ["The plasma frequency is 5.08 eV in the ab plane and 2.89 along c, with a root mean square of 4.47. On their own k-mesh, these sums have 0.56 states per eV and atom at the Fermi level.", "The resistivity times λ is 14.3 × 10⁻¹⁶ Ω m² in the ab plane and 32.0 along c, with a harmonic mean of 17.6."]}, "run_times": {"this_property": ["r²SCAN single point with band energies, 2 runs (6 atoms, 375 k-points): 12 s (bands at 69 k-points) and 21 s (bands at 161 k-points) on 4 vCPUs (AMD EPYC).", "r²SCAN single point with band energies, 3 runs (6 atoms, 375 k-points): from 11 s (bands at 429 k-points) to 19 s (bands at 320 k-points) on 16 vCPUs (AMD EPYC), summing to 44 s.", "BoltzTraP2, band interpolation and Boltzmann transport, 3 runs (6 atoms, 5 bands): from 13 s (161 irreducible k-points) to 17 s (429 irreducible k-points) on 4 vCPUs (AMD EPYC), summing to 45 s.", "Together these used 17 vCPU-minutes."]}}